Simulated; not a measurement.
{"formula": "K2LiBO3", "space_group": "C2", "property": "spontaneous polarisation and its reversal", "method": {"name": "r²SCAN, by the Berry phase along a path from a relaxed non-polar structure, at 0 K", "program": "The DFT code, with our own scripts for that structure, the path, the branch and the barrier", "known_error": "In our tests on 22 ferroelectric phases, the polarisation at 0 K was typically 28% from the one measured at finite temperature and usually too high, by half or more in all five with barriers under 5 meV per atom. At worst it was 6.6 times the measured one in SrBi₂Ta₂O₉ and 3.5 times in Sn₂P₂S₆, or 1.9 and 2.3 times other published values, which we took up only after seeing those misses. No measurement tests the barrier or the field."}, "notes": ["The polarisation by this route is the change from the reference, a non-polar structure halfway to the reversed crystal, on the one branch that the Berry phase follows over 7 points of a path from there to the crystal, which are interpolated and not relaxed. It is the charge that this route carries, and one that moves other atoms, or turns whole molecules, can give another size or the opposite sign.", "The reference was relaxed with its symmetry held, and is given with its own axes, origin and order of sites.", "The reference is the top of the path. Another route could be easier.", "References were sought only in the crystal's primitive cell. An antipolar order that needs a larger cell wasn't tried, and could lie far lower, even below the crystal.", "The remaining notes are on the crystal's structure and ground state.", "The gap in r²SCAN is typically 20 to 30% too narrow, by our tests."], "caution": "Some of these results are doubtful; see the notes after them.", "values": {"spontaneous_polarisation_μC_per_cm2": null, "switching_barrier_upper_bound_meV_per_atom": 93.0, "polar_well_depth_upper_bound_meV_per_atom": 93.0, "ideal_switching_field_upper_bound_MV_per_cm": null, "polarisation_by_this_route_μC_per_cm2": 0.7, "its_components_along_the_axes_μC_per_cm2": {"b": 0.7}, "quanta_between_branches_μC_per_cm2": {"b": 51.4}, "shifts_along_the_polarisation_Å": {"K1": -0.83, "K2": 0.16, "K3": 0.17, "Li": 0.12, "B": 0.01, "O1": -0.04, "O2": -0.14, "O3": 0.18}, "reference_band_gap_eV": 3.61, "reference_energy_above_the_crystal_meV_per_atom": 93.0, "reference_structure": {"space_group": "C2/m", "cell": {"a": 10.053, "b": 6.308, "c": 6.658, "beta": 94.68}, "sites": [["K", "2a", 0, 0, 0], ["K", "2c", 0, 0, 0.5], ["K", "4i", 0.3582, 0, 0.3472], ["Li", "4e", 0.25, 0.25, 0], ["B", "4i", 0.3445, 0, 0.7745], ["O", "4i", 0.2271, 0, 0.8777], ["O", "8j", 0.1037, 0.3064, 0.2735]]}}, "structure": {"cell": {"a": 8.718, "b": 6.062, "c": 7.329, "beta": 102.9}, "sites": [["K", "2a", 0, 0, 0], ["K", "2b", 0, 0.1625, 0.5], ["K", "4c", 0.1741, 0.6646, 0.6764], ["Li", "4c", 0.1354, 0.4066, 0.9687], ["B", "4c", 0.1477, 0.6389, 0.2166], ["O", "4c", 0.0674, 0.4374, 0.2116], ["O", "4c", 0.13, 0.8072, 0.3351], ["O", "4c", 0.2409, 0.6661, 0.0856]], "relaxed_in": "r²SCAN", "starting_structure": "a measured one from the Crystallography Open Database"}, "ground_state": {"method": "r²SCAN", "program": "dft", "energy_above_hull_meV_per_atom": 0, "magnetic_order": "none"}, "notes_on_the_results": {"notes": ["The polarisation is given as this route's and not as the crystal's, since the route carries so little charge for its barrier that a field is unlikely to drive it.", "The shifts of the crystal's sites run from the reference to the crystal, and are measured from the mean of the O atoms. The largest shift in any direction is 0.98 Å, of Li.", "No switching field is given, since the polarisation is under 1 μC/cm².", "The path has a gap at every point that was calculated.", "The search went on to far references, which take a large shear, or a shift of over 1.2 Å for some atom or 0.56 Å as a root mean square, but any that DFT was given couldn't be relaxed, or changed too far as it relaxed.", "Of five far references that were found, DFT was given only the nearest two."]}, "run_times": {"this_property": ["r²SCAN relaxation, 5 runs (14 atoms): from 9 s (45 k-points, 2 steps) to 48 s (48 k-points, 18 steps) on 4 vCPUs (AMD EPYC), summing to 2.3 min.", "r²SCAN relaxation (14 atoms, 48 k-points, 2 steps): 6 s on 16 vCPUs (AMD EPYC).", "r²SCAN single point, 3 runs (14 atoms): from 17 s (192 k-points) to 19 s (180 k-points) on 4 vCPUs (AMD EPYC), summing to 54 s.", "r²SCAN single point with band energies (14 atoms, 48 k-points, bands at 106 k-points): 9 s on 16 vCPUs (AMD EPYC).", "r²SCAN single point with band energies (14 atoms, 48 k-points, bands at 5 k-points): 11 s on 4 vCPUs (AMD EPYC).", "r²SCAN single point with Berry-phase polarisation, 7 runs (14 atoms, 100 k-points): 16 to 20 s each on 4 vCPUs (AMD EPYC), summing to 2.1 min.", "The learned potential PET-OMat, screening of polarisation-switching paths (14 atoms, 5 paths): 21 s on 4 vCPUs (Intel Xeon).", "Together these used 27 vCPU-minutes."]}}